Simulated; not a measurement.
{"title": "On InF₃(01-12), one In atom takes 2 dmae in exchange for the surface's halide", "sort": "ligand exchange", "process": "A model of a step in thermal atomic layer etching. Materials and reagents are varied systematically, so this pair needn't be a known or workable etch.", "surface": "InF₃(01-12). The reacting atom is one of the top In atoms, chosen for its low coordination. It starts with 6 F as neighbours, of which no F is terminal.", "notation": "Each energy is that of its equation's right side less the left, so it's negative where energy is released. What isn't in square brackets is a gas. dmae is 2-dimethylaminoethoxide.", "series": [{"series": "On fluorides and fluorinated surfaces, a metal atom takes 2 dmae in exchange for the surface's halide", "what_changes": "the surface", "here": "InF₃(01-12)"}, {"series": "On InF₃(01-12), one In atom takes 2 of an anionic ligand in exchange for the surface's halide", "what_changes": "the ligand", "here": "dmae"}, {"series": "On InF₃(01-12), one In atom takes one dmae after another", "what_changes": "their number", "here": 2}], "method": {"slab": "The slab was cut from the crystal, at r²SCAN+rVV10's lattice, as a stoichiometric and nonpolar one whose ending the learned potential PET-MAD chose. Both its sides were relaxed in r²SCAN+rVV10 before its lowest atoms were held. As it relaxed, the face rebuilt itself, so that its top octahedra share edges in pairs, and none has a terminal F. For this record DFT relaxed all but the 24 held atoms of the slab's 96 (In₂₄F₇₂), in a periodic cell of 11.46 by 11.74 Å at 61° (1.17 nm²) that is 30 Å high.", "dft": "Plane-wave PAW DFT in our DFT code, with a cutoff of 570 eV (around which the plane waves fade out), the Γ point alone, Gaussian smearing of 0.02 eV and a dipole correction. Each gas is one molecule in a box, at the same cutoff. Structures were converged on r²SCAN+rVV10's own forces, to 0.03 eV/Å unless a doubt says otherwise, by our optimiser, in which a learned potential only chooses the next point. Each energy is then a single point with a search for lower electronic states, magnetic ones included. The values in HSE06-D3(BJ), rev-vdW-DF2, RPBE and ωB97M-V are such single points on r²SCAN+rVV10's structures, and not those methods' own minima or saddles. RPBE has no dispersion term, so can put a state that dispersion binds, as it does a large adsorbed molecule, far too high.", "search": "Each changed surface was searched with the potential PET-MAD-S 1.6, learned from r²SCAN without spin, with D3(BJ) added, in 144 to 480 relaxations from random starts, short hot dynamics, ligands placed anew and hops of anions. Only forms in which every ligand is whole and bonded to the reacting atom, and no other metal atom has moved by over 1.6 Å, were counted. Those counts include a deeper search, from new starts and with more moves of anions, for the surface with 2 dmae on its In atom and 2 F fewer and the surface without its In atom and 3 F. The vacancy was also searched without the limit on moves, which found nothing over 0.1 eV below the given form. More starts were then made from these states' forms and their relatives' (with other ligands, or more or fewer, on this slab or a like one), and most were first relaxed and ranked with a second learned potential. Such a start led DFT to the given form of [the surface without its In atom and 3 F]. This record's counts and times leave out that ranking, and the starts that weren't kept. Molecules' shapes and spins were searched with the learned potential OrbMol-v2. DFT relaxed the lowest one or few of each, and its own lowest is given. A lower form may exist.", "crystal": "The bulk crystal is InF₃ in the space group R-3c, relaxed in r²SCAN+rVV10, with a 5×5×5 mesh of k-points."}, "known_errors": ["This sort missed our check against the temperatures at which chlorosilanes and TiCl₄ begin to etch fluoride powders, which tests only an order. Over 17 cases, the energy of an atom's whole removal from one flat face in r²SCAN+rVV10 put 28 of 38 like pairs (74%) in the measured order, where the mark was 75% and chance gives 50%. Those cases rest on seven slabs, and no other ligand or sort of surface was tested.", "A search with twice the effort and another seed led DFT to a form of one of the changed surfaces over 0.1 eV lower in 11 of 46 repeated cases (by up to 1.33 eV). Those repeats were made without any deeper search. On halides, slabs with 1.5 to 2.1 times the atoms changed 12 cases' energies by 0.076 eV on average (2.1% of their mean size), and by at most 0.22. VASP, on the same structures and where it found the same total moments, changed 26 cases' energies by 0.035 eV on average (1.3% of their mean size), and by at most 0.18. A finer k-mesh changed 24 cases' energies by 0.007 eV on average (0.2% of their mean size), and by at most 0.08.", "With two or more ligands on the atom, one search alone can miss a far lower form. ", "Molecules and crystals passed our check of the changes between like cases, against measured or tabulated enthalpies, which include the vibrations that these energies lack. r²SCAN+rVV10's mean errors, with their shares of the enthalpies' mean size, were 0.17 eV (5%) for 19 sublimations of halides, 0.10 eV (9%) for 13 gaseous dimers and adducts, 0.31 eV (33%) for 9 gas reactions that each exchange two to four F for Cl (half of it from InF₃ alone) and 0.33 eV (35%) for 4 reactions that form gaseous acetylacetonates. In the first two groups its values mostly lie above the enthalpies. On r²SCAN+rVV10's structures the four shares were 4, 8, 50 and 52% in HSE06-D3(BJ); 11, 10, 39 and 46% in rev-vdW-DF2; 43, 42, 41 and 53% in RPBE; 4, 5, 35 and 24% in ωB97M-V.", "Energies are electronic ones, extrapolated to no smearing, with no zero-point, thermal or entropy terms and no spin–orbit coupling. They hold for this slab and coverage, and the slab's size wasn't varied for this case.", "These are differences between minima. No barrier was calculated, nor any decomposition of the ligands, and each gas is the one written molecule, though some would condense or form larger ones."], "values": [{"quantity": "energy to take up the last ligand from its acid", "definition": "[the surface with 1 dmae on its In atom and 1 F fewer] + Hdmae → [the surface with 2 dmae on its In atom and 2 F fewer] + HF", "eV": {"r²SCAN+rVV10": -0.5, "HSE06-D3(BJ)": -0.43, "rev-vdW-DF2": -0.37, "RPBE": 0.88, "ωB97M-V": -0.57}, "agreement": "The 4 methods with dispersion agree on the sign, and span 0.20 eV, or 40% of r²SCAN+rVV10's value. RPBE, without dispersion, has the opposite sign to r²SCAN+rVV10."}, {"quantity": "energy for the atom to leave with its ligands", "definition": "[the surface with 2 dmae on its In atom and 2 F fewer] → [the surface without its In atom and 3 F] + InF(dmae)₂", "eV": {"r²SCAN+rVV10": 4.75, "HSE06-D3(BJ)": 4.38, "rev-vdW-DF2": 3.83, "RPBE": 0.98, "ωB97M-V": 4.7}, "agreement": "The 4 methods with dispersion agree on the sign, and span 0.92 eV, or 19% of r²SCAN+rVV10's value. RPBE, without dispersion, has the same sign as r²SCAN+rVV10."}, {"quantity": "energy for the atom to leave as its plain halide", "definition": "[the starting surface] → [the surface without its In atom and 3 F] + InF₃", "eV": {"r²SCAN+rVV10": 4.86, "HSE06-D3(BJ)": 4.41, "rev-vdW-DF2": 3.85, "RPBE": 2.49, "ωB97M-V": 4.68}, "agreement": "The 4 methods with dispersion agree on the sign, and span 1.01 eV, or 21% of r²SCAN+rVV10's value. RPBE, without dispersion, has the same sign as r²SCAN+rVV10."}, {"quantity": "energy of the whole removal from this site", "definition": "[the starting surface] + 2 Hdmae → [the surface without its In atom and 3 F] + InF(dmae)₂ + 2 HF", "eV": {"r²SCAN+rVV10": 3.47, "HSE06-D3(BJ)": 3.15, "rev-vdW-DF2": 2.67, "RPBE": 2.04, "ωB97M-V": 3.32}, "agreement": "The 4 methods with dispersion agree on the sign, and span 0.80 eV, or 23% of r²SCAN+rVV10's value. RPBE, without dispersion, has the same sign as r²SCAN+rVV10."}, {"quantity": "energy of the whole removal from the bulk crystal", "definition": "[one In atom's share of the bulk crystal] + 2 Hdmae → InF(dmae)₂ + 2 HF", "eV": {"r²SCAN+rVV10": 2.28, "HSE06-D3(BJ)": 2.07, "rev-vdW-DF2": 1.75, "RPBE": 1.49, "ωB97M-V": 2.16}, "agreement": "The 4 methods with dispersion agree on the sign, and span 0.53 eV, or 23% of r²SCAN+rVV10's value. RPBE, without dispersion, has the same sign as r²SCAN+rVV10."}], "notes": ["With 1 dmae, 1 of the surface's own F has gone to a new site, and that state's energy includes this, on which the methods can differ much.", "With 2 dmae, 1 of the surface's own F has gone to a new site, and that state's energy includes this, on which the methods can differ much."], "states": {"about": "All of these are r²SCAN+rVV10's, unless a key names another method. An atom's number is its place in the cell, and a bonded neighbour is any atom within about 1.3 times the sum of the covalent radii. A slab's gap and edges are those of the whole thin slab at its k-points, surface states and underside included, so they aren't the material's own. Where a molecule has no bound empty level, its LUMO is a state of its box. The dipole is the whole cell's, and is positive where its positive end is on top. Numbers differ from state to state. Positions are those of the reacting atom, its ligands and their bonded neighbours, or of the atoms around a vacancy, with the vacuum along +z.", "each": [{"state": "the starting surface", "formula": "In₂₄F₇₂", "bonded_neighbours_Å": {"In22": "F41 2.08, F42 2.08, F74 2.09, F86 2.09, F88 2.10, F91 2.13"}, "bonds_that_tie_it_to_the_surface_Å": {"In22": [2.08, 2.08, 2.09, 2.09, 2.1, 2.13]}, "bader_charges_e": {"In22": 2.23}, "gap_eV": {"r²SCAN+rVV10": 4.75, "HSE06-D3(BJ)": 6.19}, "band_edges_from_the_vacuum_eV": {"r²SCAN+rVV10": {"highest_filled": -9.62, "lowest_empty": -4.87}, "HSE06-D3(BJ)": {"highest_filled": -10.73, "lowest_empty": -4.55}}, "dipole_e_Å": -0.01, "positions_Å": "In22 2.01 -0.08 14.93; F41 0.46 1.10 15.64; F42 1.37 0.62 13.08; F74 3.32 1.38 15.64; F86 3.42 -1.03 13.72; F88 0.45 -1.48 14.90; F91 3.22 -1.28 16.20"}, {"state": "the surface with 1 dmae on its In atom and 1 F fewer", "formula": "In₂₄C₄H₁₀NOF₇₁", "other_starts_relaxed_by_dft_lie_higher_by_eV": [0.04, 0.04, 0.14], "bonded_neighbours_Å": {"In22": "F85 2.05, F41 2.08, F42 2.09, F87 2.12, O96 2.17, N99 2.31"}, "bonds_that_tie_it_to_the_surface_Å": {"In22": [2.05, 2.08, 2.09, 2.12]}, "ligands'_bonds_to_metal_atoms_Å": ["dmae: O96–In20 2.12, O96–In22 2.17, N99–In22 2.31"], "rise_from_its_starting_place_Å": 0.18, "bader_charges_e": {"In22": 2.12, "O96": -1.18, "N99": -1.08, "sum over the ligands": -0.44}, "gap_eV": {"r²SCAN+rVV10": 3.21, "HSE06-D3(BJ)": 4.37}, "dipole_e_Å": 0.56}, {"state": "the surface with 2 dmae on its In atom and 2 F fewer", "formula": "In₂₄C₈H₂₀N₂O₂F₇₀", "other_starts_relaxed_by_dft_lie_higher_by_eV": [0.27, 0.49, 0.54, 0.79], "bonded_neighbours_Å": {"In22": "F42 2.06, F87 2.09, F85 2.10, F41 2.14, O111 2.10, O95 2.13"}, "bonds_that_tie_it_to_the_surface_Å": {"In22": [2.06, 2.09, 2.1, 2.14]}, "ligands'_bonds_to_metal_atoms_Å": ["dmae: O95–In20 2.10, O95–In22 2.13, N98–In20 2.37", "dmae: O111–In22 2.10, O111–In24 2.24, N114–In24 2.45"], "rise_from_its_starting_place_Å": -0.06, "bader_charges_e": {"In22": 2.17, "O95": -1.19, "N98": -1.07, "O111": -1.21, "N114": -1.06, "sum over the ligands": -1.0}, "gap_eV": {"r²SCAN+rVV10": 2.86, "HSE06-D3(BJ)": 3.98}, "band_edges_from_the_vacuum_eV": {"r²SCAN+rVV10": {"highest_filled": -6.02, "lowest_empty": -3.16}, "HSE06-D3(BJ)": {"highest_filled": -6.78, "lowest_empty": -2.8}}, "dipole_e_Å": 1.05, "positions_Å": "In20 4.66 2.50 15.12; In22 1.91 -0.09 14.87; In24 4.47 -2.34 15.16; F41 0.18 0.97 15.58; F42 1.37 0.67 13.04; F85 3.68 -0.75 13.97; F87 0.42 -1.55 14.70; O95 2.89 1.57 15.77; C96 2.68 1.62 17.17; C97 3.14 2.95 17.72; N98 4.55 3.23 17.38; C99 4.77 4.66 17.70; C100 5.47 2.42 18.19; H101 3.21 0.80 17.66; H102 1.61 1.52 17.38; H103 3.02 2.97 18.81; H104 2.52 3.74 17.30; H105 5.82 4.90 17.54; H106 4.15 5.28 17.06; H107 4.51 4.82 18.75; H108 6.49 2.68 17.91; H109 5.31 2.63 19.25; H110 5.31 1.36 18.00; O111 2.97 -1.16 16.33; C112 2.65 -1.71 17.58; C113 3.97 -1.89 18.31; N114 4.87 -2.77 17.53; C115 6.27 -2.50 17.87; C116 4.55 -4.18 17.85; H117 2.12 -2.67 17.48; H118 2.01 -1.03 18.16; H119 3.83 -2.30 19.32; H120 4.45 -0.92 18.39; H121 6.93 -3.11 17.26; H122 6.50 -1.45 17.67; H123 6.46 -2.71 18.93; H124 5.20 -4.84 17.29; H125 4.70 -4.35 18.93; H126 3.52 -4.41 17.59"}, {"state": "Hdmae", "formula": "C₄H₁₁NO", "bonded_neighbours_Å": {"H1": "O2 0.97"}, "bader_charges_e": {"H1": 0.57, "O2": -1.14, "N5": -1.05}}, {"state": "HF", "formula": "HF", "bonded_neighbours_Å": {"H1": "F2 0.92"}, "bader_charges_e": {"H1": 0.72, "F2": -0.72}}, {"state": "the surface without its In atom and 3 F", "formula": "In₂₃F₆₉", "other_starts_relaxed_by_dft_lie_higher_by_eV": [0.22, 0.49, 0.71, 0.75], "bonded_neighbours_Å": {"F41": "In21 2.05, In8 2.10", "In21": "F40 1.93, F34 2.05, F41 2.05, F81 2.09, F69 2.09", "F40": "In21 1.93", "F84": "In9 2.07, In23 2.17", "F72": "In20 2.10, In17 2.14", "In23": "F59 2.07, F75 2.09, F68 2.10, F87 2.10, F74 2.15, F84 2.17", "F87": "In23 2.10, In9 2.14", "In9": "F84 2.07, F77 2.09, F82 2.10, F88 2.10, F43 2.10, F87 2.14"}, "gap_eV": {"r²SCAN+rVV10": 3.93, "HSE06-D3(BJ)": 5.39}, "dipole_e_Å": -0.36, "positions_Å": "In9 -5.19 -0.58 14.92; In21 -0.12 1.24 14.42; In23 -7.16 -3.26 14.96; F40 -0.06 1.31 16.34; F41 1.30 0.51 13.12; F72 3.00 3.24 15.85; F84 -6.94 -1.30 14.07; F87 -6.02 -2.05 16.24"}, {"state": "InF(dmae)₂", "formula": "InC₈H₂₀N₂O₂F", "bonded_neighbours_Å": {"In1": "F2 2.00, O3 2.05, O19 2.05, N22 2.31, N6 2.31"}, "bader_charges_e": {"In1": 1.9, "F2": -0.78, "O3": -1.19, "N6": -1.09, "O19": -1.19, "N22": -1.09}, "homo_lumo_gap_eV": {"r²SCAN+rVV10": 4.87, "HSE06-D3(BJ)": 5.8}, "positions_Å": "In1 9.11 9.21 9.98; F2 10.87 8.57 9.25; O3 7.99 7.79 10.94; C4 7.14 7.07 10.11; C5 7.61 7.06 8.65; N6 7.90 8.43 8.17; C7 8.70 8.41 6.94; C8 6.68 9.22 7.99; H9 7.09 6.02 10.43; H10 6.11 7.46 10.16; H11 6.86 6.58 8.00; H12 8.54 6.50 8.58; H13 8.15 7.91 6.13; H14 9.64 7.90 7.13; H15 8.92 9.44 6.65; H16 6.96 10.24 7.73; H17 6.06 8.79 7.20; H18 6.11 9.25 8.92; O19 8.69 11.19 9.66; C20 9.17 12.04 10.65; C21 10.35 11.45 11.43; N22 10.05 10.09 11.90; C23 11.27 9.37 12.30; C24 9.07 10.09 13.00; H25 8.37 12.32 11.36; H26 9.52 12.98 10.21; H27 10.64 12.10 12.27; H28 11.21 11.36 10.75; H29 11.00 8.36 12.62; H30 11.94 9.30 11.44; H31 11.77 9.89 13.13; H32 8.82 9.06 13.25; H33 9.48 10.60 13.88; H34 8.16 10.60 12.68"}, {"state": "InF₃", "formula": "InF₃", "bonded_neighbours_Å": {"In1": "F4 1.92, F3 1.92, F2 1.92"}, "bader_charges_e": {"In1": 2.05, "F4": -0.68}}]}, "run_times": ["r²SCAN+rVV10 relaxation in our DFT code, with the learned potential PET-MAD choosing the steps, 20 runs (92 to 126 atoms): 27 to 169 s each on 16 vCPUs (AMD EPYC, AMD EPYC 9755, Intel Xeon).", "r²SCAN+rVV10 single point in our DFT code, with a search for lower electronic states, 20 runs (92 to 126 atoms): 34 to 221 s each on 16 vCPUs (AMD EPYC, AMD EPYC 9755, Intel Xeon).", "search for low forms with the learned potential PET-MAD and D3(BJ), 7 runs (92 to 126 atoms): 913 to 3,503 s each on 16 vCPUs (AMD EPYC, Intel Xeon).", "search for low forms with the learned potential PET-MAD and D3(BJ) (96 atoms): 1,426 s on 32 vCPUs (AMD EPYC).", "rev-vdW-DF2 single point in our DFT code, with a search for lower electronic states, 5 runs (92 to 126 atoms): 29 to 198 s each on 16 vCPUs (AMD EPYC, AMD EPYC 9755, Intel Xeon, Intel Xeon 6975P-C).", "RPBE single point in our DFT code, with a search for lower electronic states, 5 runs (92 to 126 atoms): 19 to 54 s each on 16 vCPUs (AMD EPYC, AMD EPYC 9755, Intel Xeon).", "HSE06-D3(BJ) single point in our DFT code, with a search for lower electronic states, 2 runs (92 to 96 atoms): 15 s each on one H200.", "ωB97M-V single point in our DFT code, with a search for lower electronic states, 2 runs (92 to 96 atoms): 20 to 52 s each on one H200.", "HSE06-D3(BJ) single point in our DFT code, with a search for lower electronic states (111 atoms): 304 s on 16 vCPUs (Intel Xeon).", "ωB97M-V single point in our DFT code, with a search for lower electronic states (111 atoms): 1,287 s on 16 vCPUs (AMD EPYC).", "HSE06-D3(BJ) single point in our DFT code, with a search for lower electronic states, 2 runs (92 to 126 atoms): 12 to 16 s each on one H100.", "ωB97M-V single point in our DFT code, with a search for lower electronic states, 2 runs (92 to 126 atoms): 25 to 33 s each on one H100.", "search for a molecule's low forms with the learned potential OrbMol-v2, 4 runs (2 to 34 atoms): 16 to 162 s each on 8 vCPUs (AMD EPYC).", "r²SCAN+rVV10 relaxation of a molecule in our DFT code, with the learned potential OrbMol-v2 choosing the steps, 4 runs (2 to 34 atoms): 12 to 56 s each on 16 vCPUs (AMD EPYC).", "r²SCAN+rVV10 single point of a molecule in our DFT code, with a search for lower electronic states, 3 runs (2 to 17 atoms): 32 to 51 s each on 8 vCPUs (AMD EPYC).", "rev-vdW-DF2 single point of a molecule in our DFT code, with a search for lower electronic states, 3 runs (2 to 17 atoms): 18 to 31 s each on 8 vCPUs (AMD EPYC).", "RPBE single point of a molecule in our DFT code, with a search for lower electronic states, 3 runs (2 to 17 atoms): 9 to 18 s each on 8 vCPUs (AMD EPYC).", "HSE06-D3(BJ) single point of a molecule in our DFT code, with a search for lower electronic states (17 atoms): 17 s on one H200.", "ωB97M-V single point of a molecule in our DFT code, with a search for lower electronic states (17 atoms): 19 s on one H200.", "HSE06-D3(BJ) single point of a molecule in our DFT code, with a search for lower electronic states, 2 runs (2 to 4 atoms): 19 to 23 s each on 8 vCPUs (AMD EPYC).", "ωB97M-V single point of a molecule in our DFT code, with a search for lower electronic states, 2 runs (2 to 4 atoms): 58 to 66 s each on 8 vCPUs (AMD EPYC).", "r²SCAN+rVV10 single point of a molecule in our DFT code, with a search for lower electronic states (34 atoms): 88 s on 16 vCPUs (Intel Xeon).", "rev-vdW-DF2 single point of a molecule in our DFT code, with a search for lower electronic states (34 atoms): 76 s on 16 vCPUs (AMD EPYC 9755).", "RPBE single point of a molecule in our DFT code, with a search for lower electronic states (34 atoms): 47 s on 16 vCPUs (AMD EPYC 9755).", "HSE06-D3(BJ) single point of a molecule in our DFT code, with a search for lower electronic states (34 atoms): 82 s on 16 vCPUs (AMD EPYC).", "ωB97M-V single point of a molecule in our DFT code, with a search for lower electronic states (34 atoms): 257 s on 16 vCPUs (Intel Xeon).", "r²SCAN+rVV10 single point of the bulk crystal in our DFT code, with a search for lower electronic states (8 atoms): 4 s on 16 vCPUs (AMD EPYC).", "rev-vdW-DF2 single point of the bulk crystal in our DFT code, with a search for lower electronic states (8 atoms): 5 s on 16 vCPUs (AMD EPYC).", "RPBE single point of the bulk crystal in our DFT code, with a search for lower electronic states (8 atoms): 4 s on 16 vCPUs (AMD EPYC).", "HSE06-D3(BJ) single point of the bulk crystal in our DFT code, with a search for lower electronic states (8 atoms): 83 s on 16 vCPUs (AMD EPYC).", "ωB97M-V single point of the bulk crystal in our DFT code, with a search for lower electronic states (8 atoms): 22 s on one H200."]}